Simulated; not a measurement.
{"formula": "C3H6N2O", "space_group": "I4_1/a", "property": "band gap under pressure", "method": {"name": "r²SCAN+rVV10, from cells of slightly less and more volume with the shape and atoms relaxed, at 0 K", "program": "dft", "known_error": "In our tests of r²SCAN on nine mostly stiff crystals without moments, the gap's dE/d ln V was on average 1.0 eV from the measured one and its dE/dP 7 meV per GPa, though a soft crystal's error per GPa can be many times that."}, "notes": ["Its molecules, chains or layers are only weakly bound to one another, so the modulus, and any slope per GPa, is rough.", "The remaining notes are on the crystal's structure and ground state.", "In a crystal of molecules, the gap in r²SCAN+rVV10 was typically 35 to 45% narrower than by G₀W₀ in our tests."], "caution": "Some of these results are doubtful; see the notes after them.", "structure": {"origin_choice": 2, "cell": {"a": 7.516, "c": 13.039}, "sites": [["C", "8e", 0, 0.25, 0.3251], ["C", "16f", 0.0079, 0.1482, 0.7575], ["H", "16f", 0.0132, 0.5191, 0.893], ["H", "16f", 0.086, 0.4145, 0.7051], ["H", "16f", 0.1423, 0.1051, 0.736], ["O", "8e", 0, 0.25, 0.02], ["N", "16f", 0.0308, 0.3944, 0.8642]], "relaxed_in": "r²SCAN+rVV10", "starting_structure": "a measured one from the Crystallography Open Database"}, "values": {"gap_slope_with_pressure_meV_per_GPa": -52.1, "gap_slope_with_log_volume_eV": 1.04, "least_direct_gap_slope_with_log_volume_eV": null, "hydrostatic_bulk_modulus_GPa": 20.0}, "ground_state": {"method": "r²SCAN+rVV10", "program": "dft", "energy_above_hull_meV_per_atom": 110, "band_gap_eV": 5.46, "magnetic_order": "none"}, "notes_on_the_results": {"notes": ["With 2% less and more volume (steps of 0.02 in ln V), and the shape and atoms relaxed, the pressure changes by +0.43 and −0.37 GPa, which is a bulk modulus of 20.0 GPa. Each 1% of volume changes a by 0.34% and c by 0.32%.", "The r²SCAN+rVV10 gap changes by −22 meV when squeezed and by +20 meV when stretched, so dE/d ln V is 1.04 eV and dE/dP is −52.1 meV per GPa.", "The least direct gap changes by +9 meV when squeezed and by −17 meV when stretched. Those make no single slope. The squeezed side alone gives a dE/d ln V of −0.43 eV and the stretched side −0.84, and neither counts as a result.", "Its elastic constants didn't settle whether the structure is mechanically stable, and these results are for it with its symmetry kept."]}, "run_times": {"this_property": ["r²SCAN+rVV10 relaxation in a fixed cell, 7 runs (48 atoms, 5×5×5 k-mesh): from 11 s (1 step) to 32 s (7 steps) on 16 vCPUs (Intel Xeon), summing to 2.2 min.", "r²SCAN+rVV10 single point with band energies, 3 runs (48 atoms, 3×3×3 k-mesh, bands at 15 k-points): 7 to 9 s each on 16 vCPUs (Intel Xeon), summing to 24 s.", "Together these used 42 vCPU-minutes."]}}